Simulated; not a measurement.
{"material": "amorphous La₀.₈Sr₀.₂O₁.₄ on 4H-SiC", "family": "amorphous insulators on GaN and silicon carbide", "design": {"channel": "4H-SiC", "host": "La", "guest": "Sr", "share": 0.2, "nitrogen": 0}, "what": "one cell of amorphous La₀.₈Sr₀.₂O₁.₄", "formula": "La32Sr8O56", "method": "Quenched from the melt with the learned potential PET-MAD, which also gave the vibrations, and relaxed with its cell in r²SCAN (our DFT code). The gap with vibrations is from one snapshot, so its difference from the gap at rest is noisy. A gap is at Γ. It passes over one filled level for every 20 anions, and up to as many empty ones that are spread over fewer than ten atoms. The optical permittivity is from r²SCAN in VASP.", "check_against_measurements": {"summary": "Barriers for holes were compared with 18 photoemission values from three groups, mostly of simple oxides on GaN. A change of insulator within one group's values was 0.63 eV off, against 1.03 eV for predicting no change, but among the metal oxides alone it was hardly better than predicting no change. Barriers for electrons failed the same check (1.6 eV off, no better than no change), and oxynitrides, the interface's own dipole and the other properties are unchecked.", "properties": {"barrier for holes": {"bar": "missed, with an error in a change of 0.63 eV, where 0.5 was allowed and predicting no change gives 1.03", "least_change_taken_as_resolved": "0.65 eV"}}, "failed": {"barrier for electrons": "an error in a change of 1.63 eV, against a bar of 0.50 and 1.60 for predicting no change"}}, "known_limit": "Against 12 measured cases on GaN and SiC, ten of this method's conduction edges were within about 0.8 eV, as often high as low. MgO's was about 3 eV too low, and that of an oxide of Al and Ti 1.5 eV too high. So a change in the barrier for electrons between insulators was no better than predicting none.", "caveats": ["By our own rule, a cell is partly crystallised if its cations' strongest Bragg peak is over half a perfect crystal's. Glassy ones have 0.15 to 0.4 of it, and some lie between.", "The hybrid's gaps of these glasses can miss those of real films by about 2 eV either way. Silica's is 9.9 eV against a measured 8.9 (Afanas'ev and Stesmans, 2000), and MgO's barriers on GaN are 2.3 eV for holes and 0.1 for electrons, against a measured 1.2 and 2.8 (Supardan and colleagues, 2019)."], "quench_ps": 13.8, "partly_crystallised": true, "density_g_cm3": 5.738, "optical_permittivity_zz": 3.986, "gap_ev": {"r2scan": 3.397, "hse06": 4.343, "dielectric_dependent_pbe0": 5.082, "dielectric_dependent_pbe0_with_vibrations": 4.894}, "cations": {"La": {"anions_around": 6.0, "median_bond_angstrom": 2.44}, "Sr": {"anions_around": 5.5, "median_bond_angstrom": 2.517}}, "largest_force_left_ev_angstrom": 0.117, "structure_from_learned_potential": {"lattice_angstrom": [[12.2, 0.0, 0.0], [0.0, 12.2, 0.0], [0.0, 0.0, 12.2]], "sites_fractional": [["La", 0.7484, 0.5851, 0.3788], ["La", 0.7634, 0.0979, 0.1771], ["O", 0.408, 0.4345, 0.8437], ["La", 0.3968, 0.1201, 0.466], ["O", 0.0617, 0.8485, 0.2424], ["O", 0.4439, 0.9857, 0.3324], ["O", 0.9296, 0.5552, 0.2244], ["La", 0.8675, 0.8619, 0.3245], ["O", 0.8174, 0.4923, 0.0026], ["La", 0.2604, 0.1145, 0.713], ["O", 0.4003, 0.4823, 0.3755], ["O", 0.6572, 0.7039, 0.4986], ["La", 0.7564, 0.0879, 0.477], ["Sr", 0.9882, 0.5586, 0.5626], ["O", 0.1527, 0.7262, 0.6833], ["O", 0.6711, 0.9406, 0.5732], ["O", 0.5867, 0.1851, 0.4593], ["O", 0.9125, 0.4234, 0.6935], ["O", 0.3257, 0.9099, 0.1176], ["Sr", 0.6558, 0.4025, 0.07], ["La", 0.5548, 0.3429, 0.3507], ["O", 0.1381, 0.4565, 0.8717], ["La", 0.9656, 0.3739, 0.3065], ["O", 0.8448, 0.9183, 0.1349], ["La", 0.4166, 0.5858, 0.2224], ["O", 0.1659, 0.1992, 0.8574], ["La", 0.2081, 0.2043, 0.2235], ["O", 0.658, 0.6354, 0.7647], ["O", 0.3728, 0.9907, 0.8119], ["Sr", 0.4814, 0.1148, 0.1801], ["La", 0.3123, 0.8379, 0.6961], ["La", 0.0749, 0.3349, 0.7227], ["La", 0.022, 0.9139, 0.0746], ["La", 0.2769, 0.5584, 0.742], ["O", 0.4322, 0.9534, 0.5738], ["O", 0.2193, 0.0615, 0.3666], ["O", 0.6086, 0.5002, 0.2336], ["La", 0.5062, 0.3596, 0.704], ["O", 0.7029, 0.9739, 0.3313], ["O", 0.1175, 0.081, 0.0957], ["O", 0.1081, 0.2717, 0.3713], ["La", 0.0582, 0.8283, 0.5485], ["La", 0.2677, 0.7479, 0.0245], ["La", 0.065, 0.1203, 0.4807], ["O", 0.6894, 0.3847, 0.7523], ["O", 0.8625, 0.1046, 0.9526], ["O", 0.857, 0.4432, 0.452], ["La", 0.2763, 0.0333, 0.9803], ["O", 0.0978, 0.4968, 0.3938], ["O", 0.8611, 0.1773, 0.3271], ["O", 0.9344, 0.7118, 0.4296], ["O", 0.457, 0.735, 0.3267], ["O", 0.1519, 0.4659, 0.6243], ["La", 0.2421, 0.3965, 0.4678], ["La", 0.5555, 0.0286, 0.7075], ["Sr", 0.0188, 0.2144, 0.9977], ["O", 0.6746, 0.752, 0.0122], ["O", 0.7257, 0.1384, 0.681], ["O", 0.4547, 0.7021, 0.0687], ["O", 0.6113, 0.8702, 0.8015], ["O", 0.382, 0.461, 0.6063], ["La", 0.7793, 0.3333, 0.5959], ["La", 0.8826, 0.0822, 0.7594], ["La", 0.8024, 0.5264, 0.8105], ["La", 0.4886, 0.5932, 0.5147], ["Sr", 0.7409, 0.9295, 0.9477], ["O", 0.9911, 0.7124, 0.0145], ["O", 0.9293, 0.9681, 0.4821], ["O", 0.1861, 0.7712, 0.4288], ["O", 0.3336, 0.714, 0.8577], ["O", 0.8929, 0.6684, 0.7045], ["O", 0.2243, 0.6082, 0.1527], ["O", 0.1555, 0.983, 0.6185], ["O", 0.6138, 0.9967, 0.0916], ["O", 0.3818, 0.247, 0.3255], ["La", 0.5565, 0.8703, 0.4408], ["La", 0.8243, 0.6627, 0.095], ["La", 0.5327, 0.7123, 0.8751], ["Sr", 0.0557, 0.5157, 0.0454], ["O", 0.435, 0.1848, 0.6685], ["O", 0.2006, 0.2333, 0.5805], ["O", 0.0842, 0.3368, 0.1346], ["O", 0.6362, 0.245, 0.1807], ["O", 0.4168, 0.6921, 0.6529], ["O", 0.6204, 0.4436, 0.5054], ["La", 0.5783, 0.8258, 0.1624], ["La", 0.0875, 0.6559, 0.2988], ["O", 0.7326, 0.734, 0.2547], ["La", 0.2723, 0.8931, 0.3063], ["Sr", 0.28, 0.3446, 0.956], ["La", 0.7426, 0.7819, 0.6689], ["Sr", 0.018, 0.7682, 0.8248], ["O", 0.1555, 0.8867, 0.933], ["O", 0.8703, 0.9002, 0.7822], ["O", 0.9494, 0.2015, 0.6203], ["O", 0.3364, 0.1925, 0.0709]]}, "structure_after_r2scan": {"lattice_angstrom": [[10.858, -0.237, -0.289], [-0.237, 12.759, -0.314], [-0.289, -0.314, 12.643]], "sites_fractional": [["La", 0.7441, 0.634, 0.3574], ["La", 0.7979, 0.1052, 0.1192], ["O", 0.4933, 0.4326, 0.9524], ["La", 0.4021, 0.1537, 0.4778], ["O", 0.0952, 0.8344, 0.1972], ["O", 0.4757, 0.0097, 0.3714], ["O", 0.9099, 0.5722, 0.2144], ["La", 0.9083, 0.9061, 0.2753], ["O", 0.8047, 0.5247, 0.9888], ["La", 0.2606, 0.1011, 0.7148], ["O", 0.4052, 0.5059, 0.4133], ["O", 0.6243, 0.6671, 0.5077], ["La", 0.696, 0.0233, 0.4492], ["Sr", 0.954, 0.548, 0.5455], ["O", 0.143, 0.7466, 0.6886], ["O", 0.621, 0.8972, 0.5608], ["O", 0.6312, 0.2023, 0.4312], ["O", 0.9037, 0.4128, 0.6623], ["O", 0.3561, 0.9149, 0.1277], ["Sr", 0.6609, 0.4153, 0.0816], ["La", 0.574, 0.3827, 0.3852], ["O", 0.0945, 0.4419, 0.8684], ["La", 0.9229, 0.3908, 0.2802], ["O", 0.8534, 0.8982, 0.0777], ["La", 0.4134, 0.5995, 0.2441], ["O", 0.2259, 0.2377, 0.8368], ["La", 0.1846, 0.2002, 0.2138], ["O", 0.6289, 0.5904, 0.7583], ["O", 0.4006, 0.0258, 0.8315], ["Sr", 0.5456, 0.1456, 0.2376], ["La", 0.3326, 0.838, 0.7723], ["La", 0.0976, 0.3371, 0.7021], ["La", 0.0472, 0.9634, 0.0387], ["La", 0.2072, 0.5813, 0.7543], ["O", 0.3651, 0.9505, 0.6127], ["O", 0.2153, 0.0772, 0.3725], ["O", 0.5963, 0.5077, 0.2447], ["La", 0.4938, 0.3388, 0.7657], ["O", 0.7294, 0.011, 0.2647], ["O", 0.1663, 0.1149, 0.0423], ["O", 0.0619, 0.2757, 0.3581], ["La", 0.0686, 0.8394, 0.5468], ["La", 0.2415, 0.7495, 0.046], ["La", 0.0502, 0.1354, 0.4696], ["O", 0.7003, 0.3355, 0.7777], ["O", 0.8996, 0.0832, 0.9364], ["O", 0.7919, 0.4519, 0.4128], ["La", 0.3718, 0.0529, 0.0079], ["O", 0.0789, 0.5009, 0.3773], ["O", 0.9924, 0.0678, 0.1995], ["O", 0.9395, 0.7158, 0.4319], ["O", 0.4496, 0.7727, 0.3066], ["O", 0.1518, 0.4754, 0.598], ["La", 0.2278, 0.3971, 0.4443], ["La", 0.5581, 0.0111, 0.7024], ["Sr", 0.0408, 0.2354, 0.9528], ["O", 0.6599, 0.7485, 0.9998], ["O", 0.7311, 0.1, 0.6347], ["O", 0.4466, 0.6891, 0.0914], ["O", 0.5545, 0.8432, 0.7871], ["O", 0.373, 0.4797, 0.7391], ["La", 0.7517, 0.2838, 0.6067], ["La", 0.9045, 0.0536, 0.736], ["La", 0.814, 0.5051, 0.8025], ["La", 0.4866, 0.5521, 0.5978], ["Sr", 0.7029, 0.9144, 0.9285], ["O", 0.0279, 0.6958, 0.9826], ["O", 0.9223, 0.9767, 0.4531], ["O", 0.2091, 0.8008, 0.4221], ["O", 0.3227, 0.6859, 0.8817], ["O", 0.8812, 0.6537, 0.7096], ["O", 0.2107, 0.6005, 0.1616], ["O", 0.0828, 0.9883, 0.6699], ["O", 0.5917, 0.0251, 0.0635], ["O", 0.3776, 0.2756, 0.3509], ["La", 0.4394, 0.8067, 0.4974], ["La", 0.8414, 0.6976, 0.0762], ["La", 0.5183, 0.6211, 0.919], ["Sr", 0.0394, 0.5103, 0.0426], ["O", 0.4585, 0.172, 0.6686], ["O", 0.2193, 0.2323, 0.5651], ["O", 0.0832, 0.3331, 0.119], ["O", 0.7467, 0.2725, 0.1846], ["O", 0.3875, 0.7036, 0.6355], ["O", 0.5584, 0.3781, 0.5762], ["La", 0.5683, 0.8458, 0.162], ["La", 0.0878, 0.6615, 0.3036], ["O", 0.7471, 0.7676, 0.2404], ["La", 0.2825, 0.919, 0.2979], ["Sr", 0.3065, 0.349, 0.9957], ["La", 0.7002, 0.7521, 0.6777], ["Sr", 0.0026, 0.7861, 0.82], ["O", 0.1937, 0.8888, 0.9224], ["O", 0.8267, 0.8901, 0.7693], ["O", 0.9671, 0.1989, 0.6353], ["O", 0.3897, 0.2137, 0.1118]]}, "run_times": ["r²SCAN and HSE06 on the channel's crystal in our DFT code (8 atoms): 8 s on 16 vCPUs (Intel Xeon).", "melt, quench and vibrations of the glass with PET-MAD, 6 runs (96 atoms): 636 to 1,810 s each on 4 vCPUs (AMD EPYC, Intel Xeon).", "r²SCAN relaxation of the glass in our DFT code, 6 runs (96 atoms): 175 to 1,143 s each on 16 vCPUs (Intel Xeon).", "levels of the glass in our DFT code, once with HSE06 and twice with dielectric-dependent PBE0, 6 runs (96 atoms): 514 to 843 s each on 16 vCPUs (Intel Xeon).", "melt and quench of the insulator on the channel with PET-MAD, 10 runs (264 atoms): 719 to 1,829 s each on 16 vCPUs (AMD EPYC, Intel Xeon).", "r²SCAN relaxation of the stack in our DFT code, 10 runs (360 atoms): 271 to 690 s each on 16 vCPUs (AMD EPYC, Intel Xeon)."]}